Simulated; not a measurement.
{"formula": "Cr5O12", "space_group": "Pbcn", "property": "electric field gradients and quadrupole couplings", "method": {"name": "r²SCAN+U (U = 1 eV on Cr)", "program": "dft", "known_error": "In our tests on 74 crystals, none a known magnet or with a U, 83 quadrupole couplings lay typically 10% from the measured ones, but small ones can be far off, and in four salts with nearly degenerate d orbitals Fe's Mössbauer splittings were mostly 1.6 to 3 times too large."}, "notes": ["The gradients are for atoms at rest. Vzz is the tensor's principal value of largest size. A coupling is the size of eQVzz/h, for the isotope's tabulated quadrupole moment Q (Stone, IAEA, INDC(NDS)-0833, 2021). A site's number counts its element's sites in the structure's order.", "The gradients are those of the magnetic state, whose order, uneven filling of the orbitals or slight distortion can give a site a gradient or an asymmetry that the structure's symmetry forbids. Where it makes a site's atoms differ, the largest is given. An NQR line leaves out the hyperfine field of that order, which would split it.", "The remaining notes are on the crystal's structure and ground state.", "In our tests on oxides, the gap in r²SCAN with a U missed measured ones by 0.5 eV on average, and was about as often too wide as too narrow.", "r²SCAN+U can choose the wrong magnetic order, or give one to a crystal that really has none."], "caution": "Some of these results are doubtful; see the notes after them.", "structure": {"cell": {"a": 12.022, "b": 8.213, "c": 8.19}, "sites": [["Cr", "4c", 0, 0.1054, 0.25], ["Cr", "8d", 0.0869, 0.2521, 0.6101], ["Cr", "8d", 0.172, 0.3892, 0.9743], ["O", "8d", 0.0707, 0.2241, 0.3758], ["O", "8d", 0.0794, 0.2753, 0.8544], ["O", "8d", 0.0798, 0.0138, 0.6421], ["O", "8d", 0.0998, 0.4863, 0.5916], ["O", "8d", 0.2465, 0.4926, 0.8598], ["O", "8d", 0.2477, 0.2294, 0.589]], "relaxed_in": "r²SCAN+U (U = 1 eV on Cr)", "starting_structure": "a calculated one from the Materials Project"}, "values": {"sites": {"Cr1": {"Vzz_1e21_V_per_m2": 3.31, "asymmetry": 0.35, "isotope": "53Cr", "quadrupole_coupling_size_MHz": 12.0, "highest_NQR_line_MHz": 6.14}, "Cr2": {"Vzz_1e21_V_per_m2": 0.87, "asymmetry": 0.68, "isotope": "53Cr", "quadrupole_coupling_size_MHz": 3.15, "highest_NQR_line_MHz": 1.69}, "Cr3": {"Vzz_1e21_V_per_m2": -2.08, "asymmetry": 0.6, "isotope": "53Cr", "quadrupole_coupling_size_MHz": 7.55, "highest_NQR_line_MHz": 4.0}, "O1": {"Vzz_1e21_V_per_m2": 5.35, "asymmetry": 0.19, "Vzz_axis": "at 13° to its shortest bond (to Cr)", "isotope": "17O", "quadrupole_coupling_size_MHz": 3.31, "highest_NQR_line_MHz": 0.987}, "O2": {"Vzz_1e21_V_per_m2": -5.69, "asymmetry": 0.83, "Vzz_axis": "at 84° to its shortest bond (to Cr)", "isotope": "17O", "quadrupole_coupling_size_MHz": 3.52, "highest_NQR_line_MHz": 0.958}, "O3": {"Vzz_1e21_V_per_m2": 3.96, "asymmetry": 0.51, "Vzz_axis": "at 20° to its shortest bond (to Cr)", "isotope": "17O", "quadrupole_coupling_size_MHz": 2.45, "highest_NQR_line_MHz": 0.702}, "O4": {"Vzz_1e21_V_per_m2": 4.32, "asymmetry": 0.92, "Vzz_axis": "towards a neighbouring Cr", "isotope": "17O", "quadrupole_coupling_size_MHz": 2.67, "highest_NQR_line_MHz": 0.717}, "O5": {"Vzz_1e21_V_per_m2": 1.57, "asymmetry": 0.34, "Vzz_axis": "at 64° to its shortest bond (to Cr)", "isotope": "17O", "quadrupole_coupling_size_MHz": 0.97, "highest_NQR_line_MHz": 0.285}, "O6": {"Vzz_1e21_V_per_m2": 4.76, "asymmetry": 0.53, "Vzz_axis": "towards a neighbouring Cr", "isotope": "17O", "quadrupole_coupling_size_MHz": 2.94, "highest_NQR_line_MHz": 0.842}}}, "ground_state": {"method": "r²SCAN+U", "program": "dft", "energy_above_hull_meV_per_atom": 15, "magnetic_order": "antiferromagnetic"}, "notes_on_the_results": {"notes": ["By Löwdin's projections, O1's p orbital along the axis of Vzz holds 1.49 electrons, and the two across it 1.63 each on average; O2's p orbital along the axis of Vzz holds 1.72 electrons, and the two across it 1.60 each on average; O6's p orbital along the axis of Vzz holds 1.50 electrons, and the two across it 1.62 each on average. These counts move charge from anions to cations, so they compare only between sites with like neighbours, and to about 0.03 electron. In our tests an imbalance of under 0.2 electron followed the gradient poorly.", "Where the asymmetry is near 1, Vzz's sign and axis say little.", "The remaining notes are on the crystal's structure and ground state.", "The crystal lies 15 meV per atom above another structure of this formula, one from the Materials Project in space group Pbcn too but with its atoms arranged differently."]}, "run_times": {"this_property": ["r²SCAN+U single point with electric field gradients (68 atoms, 75 k-points, spin-polarised): 3.3 min on 16 vCPUs (AMD EPYC).", "r²SCAN+U single point (68 atoms, 75 k-points, spin-polarised): 4.1 min on 16 vCPUs (AMD EPYC).", "Together these used 2.0 vCPU-hours."]}}